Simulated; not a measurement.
{"formula": "LiAuF6", "space_group": "R-3", "property": "Seebeck coefficient against doping and temperature", "of": {"carriers": "electrons"}, "method": {"name": "Boltzmann equation at a constant relaxation time, on r²SCAN's bands with spin–orbit coupling", "program": "The DFT code and BoltzTraP2 26.3.1", "known_error": "In our only tests with gaps over 1 eV in r²SCAN, on three oxides and TiCoSb, whose gaps reach 2.2 eV, it fell short of all 14 measured coefficients, typically by a third."}, "notes": ["BoltzTraP2 interpolated the bands from 92 k-points that symmetry leaves distinct, and misses further points near the edges by about 1 meV.", "Each mass is that of one parabolic band with as many electrons and the same conductivity or Seebeck coefficient.", "The values without an axis are for grains of all orientations side by side.", "While one sign of carrier conducts, the coefficient depends on how the relaxation time changes with energy, and not on its length. The second set of values has scattering in proportion to the density of states, which in doped crystals missed measurements by more, nearly always falling short, and sometimes had the wrong sign.", "Doping only moves the Fermi level in the static crystal's bands, which is crude at 10²¹ per cm³. Phonon drag and polarons are left out, and whether the crystal can be so doped or so heated isn't calculated.", "The remaining notes are on the crystal's structure and ground state.", "In our tests on compounds of Rh, Ir, Pd, Pt or Au with oxygen or a halogen, the gap in r²SCAN was typically 30 to 50% narrower than HSE06's, which may itself be too wide."], "caution": "Some of these results are doubtful; see the notes after them.", "values": {"net_doping_per_cm3": [1e+18, 1e+19, 1e+20, 1e+21], "seebeck_coefficient_microvolt_per_K": {"300 K": [-853, -654, -456, -256], "600 K": [-890, -691, -493, -293], "900 K": [-903, -704, -506, -306]}, "seebeck_coefficient_with_scattering_by_density_of_states_microvolt_per_K": {"300 K": [-842, -643, -445, -249], "600 K": [-891, -692, -494, -295], "900 K": [-904, -706, -507, -307]}, "seebeck_coefficient_by_axis_microvolt_per_K": {"a": {"300 K": [-845, -646, -448, -249], "600 K": [-883, -684, -486, -286], "900 K": [-898, -699, -501, -301]}, "c": {"300 K": [-859, -660, -462, -262], "600 K": [-894, -696, -498, -298], "900 K": [-906, -708, -509, -309]}}, "conductivity_over_relaxation_time_1e18_per_ohm_m_s": {"300 K": [0.0028, 0.028, 0.28, 2.7], "600 K": [0.0018, 0.018, 0.18, 1.7], "900 K": [0.0013, 0.013, 0.13, 1.3]}, "conductivity_over_relaxation_time_by_axis_1e18_per_ohm_m_s": {"a": {"300 K": [0.0019, 0.019, 0.19, 1.8], "600 K": [0.0011, 0.011, 0.11, 1.1], "900 K": [0.00077, 0.0077, 0.077, 0.75]}, "c": {"300 K": [0.0048, 0.048, 0.48, 4.7], "600 K": [0.0032, 0.032, 0.32, 3.1], "900 K": [0.0023, 0.023, 0.23, 2.3]}}, "fermi_level_above_the_conduction_band_bottom_eV": {"300 K": [-0.21, -0.15, -0.09, -0.03], "600 K": [-0.47, -0.35, -0.23, -0.11], "900 K": [-0.73, -0.55, -0.37, -0.19]}, "conductivity_mass_in_electron_masses": {"300 K": [9.9, 9.9, 9.9, 10], "600 K": [16, 16, 16, 16], "900 K": [22, 22, 22, 22]}, "seebeck_mass_in_electron_masses": {"300 K": [16, 16, 16, 15], "600 K": [11, 11, 11, 10], "900 K": [7.9, 7.9, 7.9, 7.7]}, "highest_power_factor_over_relaxation_time_1e10_W_per_m_K2_s": {"300 K": 18, "600 K": 15, "900 K": 12}, "doping_at_that_power_factor_per_cm3": {"300 K": 1e+21, "600 K": 1e+21, "900 K": 1e+21}, "seebeck_coefficient_at_that_power_factor_microvolt_per_K": {"300 K": -256, "600 K": -293, "900 K": -306}, "gap_of_these_bands_eV": 2.64}, "structure": {"cell": {"a": 4.961, "c": 13.644}, "sites": [["Li", "3a", 0, 0, 0], ["Au", "3b", 0, 0, 0.5], ["F", "18f", 0.0125, 0.3615, 0.248]], "relaxed_in": "r²SCAN", "starting_structure": "a calculated one from the Materials Project"}, "ground_state": {"method": "r²SCAN", "program": "dft", "energy_above_hull_meV_per_atom": 0, "magnetic_order": "none"}, "notes_on_the_results": {"notes": ["The electrons are so heavy that they may hop rather than move in bands, which the calculation assumes.", "The bands have a gap of 2.64 eV, against a gap of 2.64 eV without spin–orbit coupling.", "Within 0.3 eV of their bottom, the conduction bands have minima at the zone-boundary point k = (0.5, 0, 0.5) (3 valleys) and at the zone-boundary point k = (0, 0, 1.5) (one valley, 0.08 eV higher). Here k is in the reciprocal axes of the conventional cell. Valleys with a barrier of under 15 meV between them count as one.", "The highest power factor is sought among the dopings of 10¹⁷ to 10²¹ per cm³ that give the coefficient the carriers' own sign, and leave the Fermi level within 0.5 eV of the gap. At 300, 600 and 900 K it is still rising at one of those limits."]}, "run_times": {"this_property": ["r²SCAN+SOC single point with band energies, 2 runs (8 atoms, 98 k-points): 7 s (bands at 54 k-points) and 8 s (bands at 74 k-points) on 16 vCPUs (AMD EPYC).", "BoltzTraP2, band interpolation and Boltzmann transport (8 atoms, 7 bands, 92 irreducible k-points): 6 s on 4 vCPUs (AMD EPYC).", "BoltzTraP2, band interpolation and search for valleys (8 atoms, 7 bands, 92 irreducible k-points): 2 s on 4 vCPUs (AMD EPYC).", "Together these used 4.5 vCPU-minutes."]}}